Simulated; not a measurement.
{"formula": "LaSc2Cu4Al", "space_group": "R-3m", "property": "electric field gradients and quadrupole couplings", "method": {"name": "r²SCAN", "program": "dft", "known_error": "In our tests on 74 crystals, 83 quadrupole couplings of various elements lay typically 10% from the measured ones, and within 25% four times in five, though small ones can be far off."}, "notes": ["The gradients are for atoms at rest. Vzz is the tensor's principal value of largest size. A coupling is the size of eQVzz/h, for the isotope's tabulated quadrupole moment Q (Stone, IAEA, INDC(NDS)-0833, 2021). A site's number counts its element's sites in the structure's order."], "caution": "Some of these results are doubtful; see the notes after them.", "values": {"sites": {"La": {"Vzz_1e21_V_per_m2": -9.16, "asymmetry": 0.0, "isotope": "139La", "quadrupole_coupling_size_MHz": 45.6, "highest_NQR_line_MHz": 9.78}, "Sc": {"Vzz_1e21_V_per_m2": 4.2, "asymmetry": 0.0, "isotope": "45Sc", "quadrupole_coupling_size_MHz": 22.3, "highest_NQR_line_MHz": 4.79}, "Cu1": {"Vzz_1e21_V_per_m2": -0.57, "asymmetry": 0.0, "Vzz_axis": "along c (towards a neighbouring Sc)", "isotope": "63Cu", "quadrupole_coupling_size_MHz": 3.04, "highest_NQR_line_MHz": 1.52}, "Cu2": {"Vzz_1e21_V_per_m2": -2.16, "asymmetry": 0.0, "Vzz_axis": "along c (towards a neighbouring Al)", "isotope": "63Cu", "quadrupole_coupling_size_MHz": 11.5, "highest_NQR_line_MHz": 5.75}, "Al": {"Vzz_1e21_V_per_m2": -1.26, "asymmetry": 0.0, "isotope": "27Al", "quadrupole_coupling_size_MHz": 4.47, "highest_NQR_line_MHz": 1.34}}}, "structure": {"cell": {"a": 4.409, "c": 26.452}, "sites": [["La", "3a", 0, 0, 0], ["Sc", "6c", 0, 0, 0.2323], ["Cu", "6c", 0, 0, 0.1266], ["Cu", "6c", 0, 0, 0.4067], ["Al", "3b", 0, 0, 0.5]], "relaxed_in": "r²SCAN", "starting_structure": "a calculated one from the Alexandria database"}, "ground_state": {"method": "r²SCAN", "program": "dft", "energy_above_hull_meV_per_atom": 87, "magnetic_order": "none"}, "notes_on_the_results": {"notes": ["By Löwdin's projections, Cu1's d orbitals hold 9.69 electrons, and dxy + dx²−y² − (dxz + dyz)/2 − dz² is −0.01, with z along the axis of Vzz; Cu2's d orbitals hold 9.68 electrons, and dxy + dx²−y² − (dxz + dyz)/2 − dz² is 0.00, with z along the axis of Vzz. These counts move charge from anions to cations, so they compare only between sites with like neighbours, and to about 0.03 electron. A positive imbalance makes Vzz more positive, but uneven p orbitals, which aren't counted, often outweigh it.", "At La, Sc and Al, a coarser mesh of k-points may change the gradient by up to a quarter, or by 0.04 × 10²¹ V/m² where it is small."]}, "run_times": {"this_property": ["r²SCAN single point with electric field gradients, 2 runs (8 atoms): 16 s (1,350 k-points) and 24 s (3,200 k-points) on 16 vCPUs (AMD EPYC).", "r²SCAN single point (8 atoms, 722 k-points): 30 s on 4 vCPUs (AMD EPYC).", "Together these used 13 vCPU-minutes."]}}